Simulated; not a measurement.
{"material": "amorphous Hf₀.₈P₀.₂O₂.₁ on GaN", "family": "amorphous insulators on GaN and silicon carbide", "design": {"channel": "GaN", "host": "Hf", "guest": "P", "share": 0.2, "nitrogen": 0}, "what": "one periodic stack of amorphous Hf₀.₈P₀.₂O₂.₁ and GaN(0001), with two interfaces", "formula": "Ga120Hf24H18N120O72P6", "method": "Quenched from the melt with the learned potential PET-MAD, and partly relaxed in r²SCAN with the channel's inner planes held. The barriers use this stack's line-up, HSE06 edges for the channel, and dielectric-dependent PBE0 edges for the vibrating glass. The channel is two mirrored halves, whose backs are capped with hydrogen and face each other across a gap.", "check_against_measurements": {"summary": "Barriers for holes were compared with 18 photoemission values from three groups, mostly of simple oxides on GaN. A change of insulator within one group's values was 0.63 eV off, against 1.03 eV for predicting no change, but among the metal oxides alone it was hardly better than predicting no change. Barriers for electrons failed the same check (1.6 eV off, no better than no change), and oxynitrides, the interface's own dipole and the other properties are unchecked.", "properties": {"barrier for holes": {"bar": "missed, with an error in a change of 0.63 eV, where 0.5 was allowed and predicting no change gives 1.03", "least_change_taken_as_resolved": "0.65 eV"}}, "failed": {"barrier for electrons": "an error in a change of 1.63 eV, against a bar of 0.50 and 1.60 for predicting no change"}}, "known_limit": "Against 12 measured cases on GaN and SiC, ten of this method's conduction edges were within about 0.8 eV, as often high as low. MgO's was about 3 eV too low, and that of an oxide of Al and Ti 1.5 eV too high. So a change in the barrier for electrons between insulators was no better than predicting none.", "caveats": ["By our own rule, a cell is partly crystallised if its cations' strongest Bragg peak is over half a perfect crystal's. Glassy ones have 0.15 to 0.4 of it, and some lie between.", "The hybrid's gaps of these glasses can miss those of real films by about 2 eV either way. Silica's is 9.9 eV against a measured 8.9 (Afanas'ev and Stesmans, 2000), and MgO's barriers on GaN are 2.3 eV for holes and 0.1 for electrons, against a measured 1.2 and 2.8 (Supardan and colleagues, 2019)."], "against_photoemission": "This very pair wasn't compared. In the check's HfO₂ on GaN, the barrier for holes is 0.31 eV above the median of 2 series of measurements (whose values span 1.3 eV). This design may miss by another amount.", "quench_ps": 13.8, "partly_crystallised": false, "strongest_bragg_peak_of_the_cations": 0.249, "barriers_ev": {"electrons": 2.197, "holes": 1.605}, "r2scan_gap_at_one_k_point_ev": 2.41, "largest_force_left_ev_angstrom": 0.083, "structure_from_learned_potential": {"lattice_angstrom": [[9.567, 5.524, 0.0], [-9.567, 5.524, 0.0], [0.0, 0.0, 44.117]], "sites_fractional": [["Ga", 0.9981, 0.5001, 0.6357], ["Ga", 0.1655, 0.831, 0.6356], ["Ga", 0.997, 0.9946, 0.6348], ["Ga", 0.1551, 0.3158, 0.6394], ["Ga", 0.3296, 0.6623, 0.6327], ["Ga", 0.3306, 0.164, 0.6354], ["Ga", 0.4941, 0.4974, 0.6374], ["Ga", 0.6637, 0.8339, 0.6357], ["Ga", 0.4986, 0.9988, 0.6365], ["Ga", 0.6609, 0.3308, 0.6354], ["Ga", 0.8252, 0.6624, 0.6373], ["Ga", 0.8291, 0.1706, 0.6347], ["N", 0.163, 0.6642, 0.6205], ["N", 0.3319, 0.9968, 0.6211], ["N", 0.1626, 0.1615, 0.6212], ["N", 0.3214, 0.4877, 0.6227], ["N", 0.4971, 0.8323, 0.6208], ["N", 0.4957, 0.3336, 0.6217], ["N", 0.6624, 0.6658, 0.6219], ["N", 0.8313, 0.0013, 0.6221], ["N", 0.6605, 0.1644, 0.6204], ["N", 0.831, 0.5001, 0.6218], ["N", 0.995, 0.8261, 0.6223], ["N", 0.0011, 0.3333, 0.6225], ["Ga", 0.1659, 0.6665, 0.5767], ["Ga", 0.3337, 0.9996, 0.5772], ["Ga", 0.1666, 0.1669, 0.5771], ["Ga", 0.3314, 0.4969, 0.5778], ["Ga", 0.5001, 0.8342, 0.5768], ["Ga", 0.4995, 0.3337, 0.5774], ["Ga", 0.6661, 0.6663, 0.5776], ["Ga", 0.833, 0.0002, 0.5773], ["Ga", 0.6654, 0.1662, 0.5768], ["Ga", 0.8332, 0.5004, 0.5774], ["Ga", 0.9992, 0.8318, 0.5775], ["Ga", 0.0014, 0.3337, 0.5776], ["N", 0.0, 0.5, 0.5626], ["N", 0.1667, 0.8333, 0.5626], ["N", 0.0, 0.0, 0.5626], ["N", 0.1667, 0.3333, 0.5626], ["N", 0.3333, 0.6667, 0.5626], ["N", 0.3333, 0.1667, 0.5626], ["N", 0.5, 0.5, 0.5626], ["N", 0.6667, 0.8333, 0.5626], ["N", 0.5, 0.0, 0.5626], ["N", 0.6667, 0.3333, 0.5626], ["N", 0.8333, 0.6667, 0.5626], ["N", 0.8333, 0.1667, 0.5626], ["Ga", 0.0, 0.5, 0.5182], ["Ga", 0.1667, 0.8333, 0.5182], ["Ga", 0.0, 0.0, 0.5182], ["Ga", 0.1667, 0.3333, 0.5182], ["Ga", 0.3333, 0.6667, 0.5182], ["Ga", 0.3333, 0.1667, 0.5182], ["Ga", 0.5, 0.5, 0.5182], ["Ga", 0.6667, 0.8333, 0.5182], ["Ga", 0.5, 0.0, 0.5182], ["Ga", 0.6667, 0.3333, 0.5182], ["Ga", 0.8333, 0.6667, 0.5182], ["Ga", 0.8333, 0.1667, 0.5182], ["N", 0.1667, 0.6667, 0.5037], ["N", 0.3333, 1.0, 0.5037], ["N", 0.1667, 0.1667, 0.5037], ["N", 0.3333, 0.5, 0.5037], ["N", 0.5, 0.8333, 0.5037], ["N", 0.5, 0.3333, 0.5037], ["N", 0.6667, 0.6667, 0.5037], ["N", 0.8333, 1.0, 0.5037], ["N", 0.6667, 0.1667, 0.5037], ["N", 0.8333, 0.5, 0.5037], ["N", 0.0, 0.8333, 0.5037], ["N", 1.0, 0.3333, 0.5037], ["Ga", 0.1667, 0.6667, 0.4594], ["Ga", 0.3333, 1.0, 0.4594], ["Ga", 0.1667, 0.1667, 0.4594], ["Ga", 0.3333, 0.5, 0.4594], ["Ga", 0.5, 0.8333, 0.4594], ["Ga", 0.5, 0.3333, 0.4594], ["Ga", 0.6667, 0.6667, 0.4594], ["Ga", 0.8333, 1.0, 0.4594], ["Ga", 0.6667, 0.1667, 0.4594], ["Ga", 0.8333, 0.5, 0.4594], ["Ga", 0.0, 0.8333, 0.4594], ["Ga", 1.0, 0.3333, 0.4594], ["N", 0.0, 0.5, 0.4449], ["N", 0.1667, 0.8333, 0.4449], ["N", 0.0, 0.0, 0.4449], ["N", 0.1667, 0.3333, 0.4449], ["N", 0.3333, 0.6667, 0.4449], ["N", 0.3333, 0.1667, 0.4449], ["N", 0.5, 0.5, 0.4449], ["N", 0.6667, 0.8333, 0.4449], ["N", 0.5, 0.0, 0.4449], ["N", 0.6667, 0.3333, 0.4449], ["N", 0.8333, 0.6667, 0.4449], ["N", 0.8333, 0.1667, 0.4449], ["Ga", 0.0, 0.5, 0.4005], ["Ga", 0.1667, 0.8333, 0.4005], ["Ga", 0.0, 0.0, 0.4005], ["Ga", 0.1667, 0.3333, 0.4005], ["Ga", 0.3333, 0.6667, 0.4005], ["Ga", 0.3333, 0.1667, 0.4005], ["Ga", 0.5, 0.5, 0.4005], ["Ga", 0.6667, 0.8333, 0.4005], ["Ga", 0.5, 0.0, 0.4005], ["Ga", 0.6667, 0.3333, 0.4005], ["Ga", 0.8333, 0.6667, 0.4005], ["Ga", 0.8333, 0.1667, 0.4005], ["N", 0.1667, 0.6667, 0.386], ["N", 0.3333, 1.0, 0.386], ["N", 0.1667, 0.1667, 0.386], ["N", 0.3333, 0.5, 0.386], ["N", 0.5, 0.8333, 0.386], ["N", 0.5, 0.3333, 0.386], ["N", 0.6667, 0.6667, 0.386], ["N", 0.8333, 1.0, 0.386], ["N", 0.6667, 0.1667, 0.386], ["N", 0.8333, 0.5, 0.386], ["N", 0.0, 0.8333, 0.386], ["N", 1.0, 0.3333, 0.386], ["H", 0.3333, 1.0, 0.3629], ["H", 0.1667, 0.1667, 0.3629], ["H", 0.3333, 0.5, 0.3629], ["H", 0.5, 0.8333, 0.3629], ["H", 0.6667, 0.6667, 0.3629], ["H", 0.6667, 0.1667, 0.3629], ["H", 0.8333, 0.5, 0.3629], ["H", 0.0, 0.8333, 0.3629], ["H", 1.0, 0.3333, 0.3629], ["Ga", 0.0062, 0.5043, 0.0009], ["Ga", 0.1713, 0.841, 0.9977], ["Ga", 0.0027, 0.0042, 0.9994], ["Ga", 0.1714, 0.3366, 0.9993], ["Ga", 0.3414, 0.6739, 0.9986], ["Ga", 0.3329, 0.1676, 0.0009], ["Ga", 0.5068, 0.5039, 0.9996], ["Ga", 0.6694, 0.8367, 0.9994], ["Ga", 0.5056, 0.0044, 0.0033], ["Ga", 0.6736, 0.3393, 0.0004], ["Ga", 0.8393, 0.6678, 0.998], ["Ga", 0.8351, 0.1674, 0.0031], ["N", 0.1743, 0.6748, 0.0129], ["N", 0.3349, 0.0028, 0.0147], ["N", 0.1691, 0.1708, 0.0151], ["N", 0.3386, 0.5048, 0.0134], ["N", 0.5042, 0.8343, 0.0157], ["N", 0.503, 0.3354, 0.0141], ["N", 0.6726, 0.6694, 0.0136], ["N", 0.8351, 0.9994, 0.0152], ["N", 0.6713, 0.1741, 0.016], ["N", 0.839, 0.5045, 0.015], ["N", 0.0032, 0.8359, 0.0131], ["N", 0.0051, 0.336, 0.0144], ["Ga", 0.1686, 0.6688, 0.058], ["Ga", 0.3326, 0.9999, 0.0589], ["Ga", 0.1667, 0.1672, 0.0589], ["Ga", 0.3342, 0.5008, 0.0581], ["Ga", 0.5006, 0.8324, 0.0592], ["Ga", 0.5004, 0.3337, 0.0586], ["Ga", 0.6679, 0.6672, 0.0581], ["Ga", 0.8334, 0.9988, 0.059], ["Ga", 0.6673, 0.1681, 0.0597], ["Ga", 0.8339, 0.501, 0.0588], ["Ga", 0.0004, 0.8334, 0.0578], ["Ga", 0.0013, 0.3339, 0.0589], ["N", 0.0, 0.5, 0.0734], ["N", 0.1667, 0.8333, 0.0734], ["N", 0.0, 0.0, 0.0734], ["N", 0.1667, 0.3333, 0.0734], ["N", 0.3333, 0.6667, 0.0734], ["N", 0.3333, 0.1667, 0.0734], ["N", 0.5, 0.5, 0.0734], ["N", 0.6667, 0.8333, 0.0734], ["N", 0.5, 0.0, 0.0734], ["N", 0.6667, 0.3333, 0.0734], ["N", 0.8333, 0.6667, 0.0734], ["N", 0.8333, 0.1667, 0.0734], ["Ga", 0.0, 0.5, 0.1177], ["Ga", 0.1667, 0.8333, 0.1177], ["Ga", 0.0, 0.0, 0.1177], ["Ga", 0.1667, 0.3333, 0.1177], ["Ga", 0.3333, 0.6667, 0.1177], ["Ga", 0.3333, 0.1667, 0.1177], ["Ga", 0.5, 0.5, 0.1177], ["Ga", 0.6667, 0.8333, 0.1177], ["Ga", 0.5, 0.0, 0.1177], ["Ga", 0.6667, 0.3333, 0.1177], ["Ga", 0.8333, 0.6667, 0.1177], ["Ga", 0.8333, 0.1667, 0.1177], ["N", 0.1667, 0.6667, 0.1323], ["N", 0.3333, 1.0, 0.1323], ["N", 0.1667, 0.1667, 0.1323], ["N", 0.3333, 0.5, 0.1323], ["N", 0.5, 0.8333, 0.1323], ["N", 0.5, 0.3333, 0.1323], ["N", 0.6667, 0.6667, 0.1323], ["N", 0.8333, 1.0, 0.1323], ["N", 0.6667, 0.1667, 0.1323], ["N", 0.8333, 0.5, 0.1323], ["N", 0.0, 0.8333, 0.1323], ["N", 1.0, 0.3333, 0.1323], ["Ga", 0.1667, 0.6667, 0.1766], ["Ga", 0.3333, 1.0, 0.1766], ["Ga", 0.1667, 0.1667, 0.1766], ["Ga", 0.3333, 0.5, 0.1766], ["Ga", 0.5, 0.8333, 0.1766], ["Ga", 0.5, 0.3333, 0.1766], ["Ga", 0.6667, 0.6667, 0.1766], ["Ga", 0.8333, 1.0, 0.1766], ["Ga", 0.6667, 0.1667, 0.1766], ["Ga", 0.8333, 0.5, 0.1766], ["Ga", 0.0, 0.8333, 0.1766], ["Ga", 1.0, 0.3333, 0.1766], ["N", 0.0, 0.5, 0.1911], ["N", 0.1667, 0.8333, 0.1911], ["N", 0.0, 0.0, 0.1911], ["N", 0.1667, 0.3333, 0.1911], ["N", 0.3333, 0.6667, 0.1911], ["N", 0.3333, 0.1667, 0.1911], ["N", 0.5, 0.5, 0.1911], ["N", 0.6667, 0.8333, 0.1911], ["N", 0.5, 0.0, 0.1911], ["N", 0.6667, 0.3333, 0.1911], ["N", 0.8333, 0.6667, 0.1911], ["N", 0.8333, 0.1667, 0.1911], ["Ga", 0.0, 0.5, 0.2355], ["Ga", 0.1667, 0.8333, 0.2355], ["Ga", 0.0, 0.0, 0.2355], ["Ga", 0.1667, 0.3333, 0.2355], ["Ga", 0.3333, 0.6667, 0.2355], ["Ga", 0.3333, 0.1667, 0.2355], ["Ga", 0.5, 0.5, 0.2355], ["Ga", 0.6667, 0.8333, 0.2355], ["Ga", 0.5, 0.0, 0.2355], ["Ga", 0.6667, 0.3333, 0.2355], ["Ga", 0.8333, 0.6667, 0.2355], ["Ga", 0.8333, 0.1667, 0.2355], ["N", 0.1667, 0.6667, 0.25], ["N", 0.3333, 1.0, 0.25], ["N", 0.1667, 0.1667, 0.25], ["N", 0.3333, 0.5, 0.25], ["N", 0.5, 0.8333, 0.25], ["N", 0.5, 0.3333, 0.25], ["N", 0.6667, 0.6667, 0.25], ["N", 0.8333, 1.0, 0.25], ["N", 0.6667, 0.1667, 0.25], ["N", 0.8333, 0.5, 0.25], ["N", 0.0, 0.8333, 0.25], ["N", 1.0, 0.3333, 0.25], ["H", 0.3333, 1.0, 0.2731], ["H", 0.1667, 0.1667, 0.2731], ["H", 0.3333, 0.5, 0.2731], ["H", 0.5, 0.8333, 0.2731], ["H", 0.6667, 0.6667, 0.2731], ["H", 0.6667, 0.1667, 0.2731], ["H", 0.8333, 0.5, 0.2731], ["H", 0.0, 0.8333, 0.2731], ["H", 1.0, 0.3333, 0.2731], ["O", 0.5802, 0.3062, 0.8942], ["P", 0.0589, 0.5033, 0.7688], ["P", 0.8112, 0.1527, 0.9289], ["O", 0.6783, 0.3649, 0.9582], ["Hf", 0.3441, 0.014, 0.7005], ["Hf", 0.1794, 0.8212, 0.811], ["O", 0.1812, 0.0157, 0.9075], ["Hf", 0.4013, 0.8096, 0.7579], ["O", 0.0041, 0.5078, 0.9599], ["O", 0.0343, 0.5168, 0.7352], ["O", 0.7642, 0.4411, 0.8523], ["Hf", 0.1823, 0.6615, 0.7021], ["O", 0.6582, 0.8185, 0.9573], ["O", 0.0215, 0.0361, 0.9591], ["O", 0.2353, 0.9336, 0.8474], ["O", 0.815, 0.2025, 0.6751], ["O", 0.8061, 0.8594, 0.7765], ["O", 0.691, 0.5843, 0.8044], ["O", 0.6552, 0.6546, 0.7293], ["O", 0.1901, 0.8256, 0.6773], ["Hf", 0.3878, 0.1178, 0.7819], ["O", 0.3303, 0.179, 0.9586], ["O", 0.8426, 0.868, 0.9022], ["O", 0.8877, 0.0605, 0.7137], ["O", 0.4254, 0.4818, 0.7847], ["O", 0.101, 0.0656, 0.7276], ["O", 0.3324, 0.6714, 0.6748], ["O", 0.5719, 0.4867, 0.8613], ["O", 0.2349, 0.5109, 0.8944], ["Hf", 0.7257, 0.7205, 0.9297], ["O", 0.7516, 0.5535, 0.9023], ["O", 0.6517, 0.8326, 0.8494], ["Hf", 0.8641, 0.5641, 0.8144], ["O", 0.0398, 0.6584, 0.8396], ["O", 0.8375, 0.6576, 0.9556], ["O", 0.005, 0.5132, 0.6783], ["O", 0.181, 0.6508, 0.782], ["O", 0.1747, 0.9898, 0.7866], ["Hf", 0.1786, 0.0756, 0.8565], ["O", 0.6722, 0.3482, 0.676], ["P", 0.7855, 0.6466, 0.7142], ["O", 0.7881, 0.6625, 0.68], ["O", 0.5343, 0.6587, 0.9072], ["O", 0.5705, 0.8755, 0.7332], ["O", 0.1703, 0.8746, 0.9558], ["O", 0.9188, 0.7704, 0.7276], ["O", 0.195, 0.3506, 0.9569], ["O", 0.9813, 0.7433, 0.7901], ["O", 0.3656, 0.681, 0.9557], ["O", 0.9876, 0.9721, 0.8417], ["Hf", 0.6233, 0.6809, 0.7764], ["O", 0.1147, 0.4399, 0.8386], ["O", 0.4136, 0.119, 0.7392], ["Hf", 0.3457, 0.5112, 0.9301], ["O", 0.9992, 0.9767, 0.6762], ["O", 0.5461, 0.2884, 0.7978], ["Hf", 0.9904, 0.9038, 0.7622], ["O", 0.2623, 0.8319, 0.7306], ["Hf", 0.8691, 0.4789, 0.9304], ["Hf", 0.8153, 0.3669, 0.7026], ["O", 0.1193, 0.4103, 0.7759], ["Hf", 0.6999, 0.043, 0.7046], ["O", 0.3859, 0.7776, 0.8918], ["Hf", 0.1451, 0.171, 0.93], ["Hf", 0.4952, 0.3179, 0.9361], ["O", 0.5167, 0.9921, 0.9634], ["Hf", 0.835, 0.9706, 0.8656], ["O", 0.4743, 0.726, 0.789], ["O", 0.7261, 0.2018, 0.7292], ["Hf", 0.4713, 0.6933, 0.865], ["O", 0.9905, 0.4819, 0.8929], ["O", 0.317, 0.1398, 0.6759], ["O", 0.9224, 0.462, 0.786], ["O", 0.6992, 0.0175, 0.9128], ["O", 0.3087, 0.7039, 0.8372], ["O", 0.3901, 0.5168, 0.8405], ["O", 0.4818, 0.5276, 0.6776], ["P", 0.0297, 0.0923, 0.6997], ["O", 0.3819, 0.9356, 0.7907], ["P", 0.2179, 0.9064, 0.9225], ["Hf", 0.5007, 0.8711, 0.9316], ["O", 0.9611, 0.1947, 0.9183], ["Hf", 0.1707, 0.6503, 0.8751], ["P", 0.6667, 0.4437, 0.8768], ["Hf", 0.4804, 0.4038, 0.8193], ["O", 0.8061, 0.1322, 0.9627], ["O", 0.7774, 0.5132, 0.7253], ["O", 0.3731, 0.9672, 0.9187], ["O", 0.131, 0.7665, 0.9051], ["O", 0.1228, 0.1962, 0.8819], ["O", 0.1037, 0.2358, 0.6828], ["Hf", 0.2771, 0.5377, 0.8084], ["O", 0.3079, 0.2153, 0.8265], ["O", 0.8672, 0.1605, 0.8589], ["O", 0.5153, 0.4988, 0.9562], ["O", 0.6425, 0.8486, 0.6773], ["Hf", 0.0325, 0.3243, 0.8748], ["O", 0.3305, 0.6356, 0.7302], ["Hf", 0.4964, 0.6805, 0.7004], ["O", 0.351, 0.3411, 0.9132], ["O", 0.5075, 0.0123, 0.6801], ["O", 0.788, 0.272, 0.9199]]}, "structure_after_r2scan": {"lattice_angstrom": [[9.567, 5.524, 0.0], [-9.567, 5.524, 0.0], [0.0, 0.0, 44.117]], "sites_fractional": [["Ga", 0.9975, 0.5, 0.6356], ["Ga", 0.1653, 0.8309, 0.636], ["Ga", 0.9965, 0.9946, 0.6354], ["Ga", 0.1555, 0.3165, 0.6389], ["Ga", 0.329, 0.6625, 0.6328], ["Ga", 0.3303, 0.1635, 0.6359], ["Ga", 0.4939, 0.4975, 0.6372], ["Ga", 0.6631, 0.8337, 0.6359], ["Ga", 0.4976, 0.9987, 0.6371], ["Ga", 0.6609, 0.3307, 0.6355], ["Ga", 0.8247, 0.6623, 0.6374], ["Ga", 0.8285, 0.1695, 0.635], ["N", 0.1626, 0.6643, 0.6205], ["N", 0.3317, 0.9967, 0.6213], ["N", 0.1623, 0.1611, 0.6214], ["N", 0.3215, 0.4884, 0.6224], ["N", 0.4967, 0.8327, 0.6209], ["N", 0.4952, 0.3331, 0.6218], ["N", 0.6623, 0.666, 0.6219], ["N", 0.8312, 0.0009, 0.6222], ["N", 0.66, 0.1638, 0.6206], ["N", 0.8306, 0.5003, 0.6218], ["N", 0.9948, 0.8264, 0.6225], ["N", 0.0002, 0.3329, 0.6224], ["Ga", 0.1658, 0.6666, 0.5768], ["Ga", 0.3338, 0.9996, 0.5774], ["Ga", 0.1666, 0.1668, 0.5773], ["Ga", 0.3314, 0.4971, 0.5777], ["Ga", 0.5001, 0.8345, 0.577], ["Ga", 0.4994, 0.3335, 0.5776], ["Ga", 0.6662, 0.6665, 0.5776], ["Ga", 0.8329, 0.0001, 0.5775], ["Ga", 0.6651, 0.166, 0.577], ["Ga", 0.8331, 0.5006, 0.5775], ["Ga", 0.9992, 0.8318, 0.5777], ["Ga", 0.0012, 0.3337, 0.5776], ["N", 0.0, 0.5, 0.5626], ["N", 0.1667, 0.8333, 0.5626], ["N", 0.0, 0.0, 0.5626], ["N", 0.1667, 0.3333, 0.5626], ["N", 0.3333, 0.6667, 0.5626], ["N", 0.3333, 0.1667, 0.5626], ["N", 0.5, 0.5, 0.5626], ["N", 0.6667, 0.8333, 0.5626], ["N", 0.5, 0.0, 0.5626], ["N", 0.6667, 0.3333, 0.5626], ["N", 0.8333, 0.6667, 0.5626], ["N", 0.8333, 0.1667, 0.5626], ["Ga", 0.0, 0.5, 0.5182], ["Ga", 0.1667, 0.8333, 0.5182], ["Ga", 0.0, 0.0, 0.5182], ["Ga", 0.1667, 0.3333, 0.5182], ["Ga", 0.3333, 0.6667, 0.5182], ["Ga", 0.3333, 0.1667, 0.5182], ["Ga", 0.5, 0.5, 0.5182], ["Ga", 0.6667, 0.8333, 0.5182], ["Ga", 0.5, 0.0, 0.5182], ["Ga", 0.6667, 0.3333, 0.5182], ["Ga", 0.8333, 0.6667, 0.5182], ["Ga", 0.8333, 0.1667, 0.5182], ["N", 0.1667, 0.6667, 0.5037], ["N", 0.3333, 1.0, 0.5037], ["N", 0.1667, 0.1667, 0.5037], ["N", 0.3333, 0.5, 0.5037], ["N", 0.5, 0.8333, 0.5037], ["N", 0.5, 0.3333, 0.5037], ["N", 0.6667, 0.6667, 0.5037], ["N", 0.8333, 1.0, 0.5037], ["N", 0.6667, 0.1667, 0.5037], ["N", 0.8333, 0.5, 0.5037], ["N", 0.0, 0.8333, 0.5037], ["N", 1.0, 0.3333, 0.5037], ["Ga", 0.1667, 0.6667, 0.4594], ["Ga", 0.3333, 1.0, 0.4594], ["Ga", 0.1667, 0.1667, 0.4594], ["Ga", 0.3333, 0.5, 0.4594], ["Ga", 0.5, 0.8333, 0.4594], ["Ga", 0.5, 0.3333, 0.4594], ["Ga", 0.6667, 0.6667, 0.4594], ["Ga", 0.8333, 1.0, 0.4594], ["Ga", 0.6667, 0.1667, 0.4594], ["Ga", 0.8333, 0.5, 0.4594], ["Ga", 0.0, 0.8333, 0.4594], ["Ga", 1.0, 0.3333, 0.4594], ["N", 0.0, 0.5, 0.4449], ["N", 0.1667, 0.8333, 0.4449], ["N", 0.0, 0.0, 0.4449], ["N", 0.1667, 0.3333, 0.4449], ["N", 0.3333, 0.6667, 0.4449], ["N", 0.3333, 0.1667, 0.4449], ["N", 0.5, 0.5, 0.4449], ["N", 0.6667, 0.8333, 0.4449], ["N", 0.5, 0.0, 0.4449], ["N", 0.6667, 0.3333, 0.4449], ["N", 0.8333, 0.6667, 0.4449], ["N", 0.8333, 0.1667, 0.4449], ["Ga", 0.0, 0.5, 0.4005], ["Ga", 0.1667, 0.8333, 0.4005], ["Ga", 0.0, 0.0, 0.4005], ["Ga", 0.1667, 0.3333, 0.4005], ["Ga", 0.3333, 0.6667, 0.4005], ["Ga", 0.3333, 0.1667, 0.4005], ["Ga", 0.5, 0.5, 0.4005], ["Ga", 0.6667, 0.8333, 0.4005], ["Ga", 0.5, 0.0, 0.4005], ["Ga", 0.6667, 0.3333, 0.4005], ["Ga", 0.8333, 0.6667, 0.4005], ["Ga", 0.8333, 0.1667, 0.4005], ["N", 0.1667, 0.6667, 0.386], ["N", 0.3333, 1.0, 0.386], ["N", 0.1667, 0.1667, 0.386], ["N", 0.3333, 0.5, 0.386], ["N", 0.5, 0.8333, 0.386], ["N", 0.5, 0.3333, 0.386], ["N", 0.6667, 0.6667, 0.386], ["N", 0.8333, 1.0, 0.386], ["N", 0.6667, 0.1667, 0.386], ["N", 0.8333, 0.5, 0.386], ["N", 0.0, 0.8333, 0.386], ["N", 1.0, 0.3333, 0.386], ["H", 0.3333, 1.0, 0.3629], ["H", 0.1667, 0.1667, 0.3629], ["H", 0.3333, 0.5, 0.3629], ["H", 0.5, 0.8333, 0.3629], ["H", 0.6667, 0.6667, 0.3629], ["H", 0.6667, 0.1667, 0.3629], ["H", 0.8333, 0.5, 0.3629], ["H", 0.0, 0.8333, 0.3629], ["H", 1.0, 0.3333, 0.3629], ["Ga", 0.0061, 0.504, 0.0008], ["Ga", 0.1711, 0.8406, 0.998], ["Ga", 0.0033, 0.0041, 0.9994], ["Ga", 0.1715, 0.3362, 0.9993], ["Ga", 0.3417, 0.6735, 0.9985], ["Ga", 0.3335, 0.1674, 0.0009], ["Ga", 0.5071, 0.504, 0.9995], ["Ga", 0.6699, 0.8362, 0.9992], ["Ga", 0.5059, 0.0038, 0.0028], ["Ga", 0.6743, 0.3393, 0.0003], ["Ga", 0.8395, 0.6678, 0.9979], ["Ga", 0.8353, 0.1668, 0.0029], ["N", 0.1746, 0.6744, 0.0129], ["N", 0.3356, 0.0025, 0.0146], ["N", 0.1699, 0.1709, 0.015], ["N", 0.3389, 0.5046, 0.0133], ["N", 0.5047, 0.8341, 0.0155], ["N", 0.5037, 0.3357, 0.014], ["N", 0.673, 0.6692, 0.0136], ["N", 0.8356, 0.9993, 0.0151], ["N", 0.6717, 0.1736, 0.0157], ["N", 0.8394, 0.5045, 0.0149], ["N", 0.0036, 0.8358, 0.0133], ["N", 0.0053, 0.3355, 0.0143], ["Ga", 0.1686, 0.6687, 0.058], ["Ga", 0.3328, 0.9999, 0.0588], ["Ga", 0.1667, 0.1672, 0.0588], ["Ga", 0.3343, 0.5008, 0.0581], ["Ga", 0.5007, 0.8325, 0.059], ["Ga", 0.5005, 0.3338, 0.0585], ["Ga", 0.668, 0.6672, 0.0581], ["Ga", 0.8334, 0.9988, 0.059], ["Ga", 0.6672, 0.1681, 0.0595], ["Ga", 0.8339, 0.5011, 0.0588], ["Ga", 0.0002, 0.8333, 0.0579], ["Ga", 0.0013, 0.3338, 0.0588], ["N", 0.0, 0.5, 0.0734], ["N", 0.1667, 0.8333, 0.0734], ["N", 0.0, 0.0, 0.0734], ["N", 0.1667, 0.3333, 0.0734], ["N", 0.3333, 0.6667, 0.0734], ["N", 0.3333, 0.1667, 0.0734], ["N", 0.5, 0.5, 0.0734], ["N", 0.6667, 0.8333, 0.0734], ["N", 0.5, 0.0, 0.0734], ["N", 0.6667, 0.3333, 0.0734], ["N", 0.8333, 0.6667, 0.0734], ["N", 0.8333, 0.1667, 0.0734], ["Ga", 0.0, 0.5, 0.1177], ["Ga", 0.1667, 0.8333, 0.1177], ["Ga", 0.0, 0.0, 0.1177], ["Ga", 0.1667, 0.3333, 0.1177], ["Ga", 0.3333, 0.6667, 0.1177], ["Ga", 0.3333, 0.1667, 0.1177], ["Ga", 0.5, 0.5, 0.1177], ["Ga", 0.6667, 0.8333, 0.1177], ["Ga", 0.5, 0.0, 0.1177], ["Ga", 0.6667, 0.3333, 0.1177], ["Ga", 0.8333, 0.6667, 0.1177], ["Ga", 0.8333, 0.1667, 0.1177], ["N", 0.1667, 0.6667, 0.1323], ["N", 0.3333, 1.0, 0.1323], ["N", 0.1667, 0.1667, 0.1323], ["N", 0.3333, 0.5, 0.1323], ["N", 0.5, 0.8333, 0.1323], ["N", 0.5, 0.3333, 0.1323], ["N", 0.6667, 0.6667, 0.1323], ["N", 0.8333, 1.0, 0.1323], ["N", 0.6667, 0.1667, 0.1323], ["N", 0.8333, 0.5, 0.1323], ["N", 0.0, 0.8333, 0.1323], ["N", 1.0, 0.3333, 0.1323], ["Ga", 0.1667, 0.6667, 0.1766], ["Ga", 0.3333, 1.0, 0.1766], ["Ga", 0.1667, 0.1667, 0.1766], ["Ga", 0.3333, 0.5, 0.1766], ["Ga", 0.5, 0.8333, 0.1766], ["Ga", 0.5, 0.3333, 0.1766], ["Ga", 0.6667, 0.6667, 0.1766], ["Ga", 0.8333, 1.0, 0.1766], ["Ga", 0.6667, 0.1667, 0.1766], ["Ga", 0.8333, 0.5, 0.1766], ["Ga", 0.0, 0.8333, 0.1766], ["Ga", 1.0, 0.3333, 0.1766], ["N", 0.0, 0.5, 0.1911], ["N", 0.1667, 0.8333, 0.1911], ["N", 0.0, 0.0, 0.1911], ["N", 0.1667, 0.3333, 0.1911], ["N", 0.3333, 0.6667, 0.1911], ["N", 0.3333, 0.1667, 0.1911], ["N", 0.5, 0.5, 0.1911], ["N", 0.6667, 0.8333, 0.1911], ["N", 0.5, 0.0, 0.1911], ["N", 0.6667, 0.3333, 0.1911], ["N", 0.8333, 0.6667, 0.1911], ["N", 0.8333, 0.1667, 0.1911], ["Ga", 0.0, 0.5, 0.2355], ["Ga", 0.1667, 0.8333, 0.2355], ["Ga", 0.0, 0.0, 0.2355], ["Ga", 0.1667, 0.3333, 0.2355], ["Ga", 0.3333, 0.6667, 0.2355], ["Ga", 0.3333, 0.1667, 0.2355], ["Ga", 0.5, 0.5, 0.2355], ["Ga", 0.6667, 0.8333, 0.2355], ["Ga", 0.5, 0.0, 0.2355], ["Ga", 0.6667, 0.3333, 0.2355], ["Ga", 0.8333, 0.6667, 0.2355], ["Ga", 0.8333, 0.1667, 0.2355], ["N", 0.1667, 0.6667, 0.25], ["N", 0.3333, 1.0, 0.25], ["N", 0.1667, 0.1667, 0.25], ["N", 0.3333, 0.5, 0.25], ["N", 0.5, 0.8333, 0.25], ["N", 0.5, 0.3333, 0.25], ["N", 0.6667, 0.6667, 0.25], ["N", 0.8333, 1.0, 0.25], ["N", 0.6667, 0.1667, 0.25], ["N", 0.8333, 0.5, 0.25], ["N", 0.0, 0.8333, 0.25], ["N", 1.0, 0.3333, 0.25], ["H", 0.3333, 1.0, 0.2731], ["H", 0.1667, 0.1667, 0.2731], ["H", 0.3333, 0.5, 0.2731], ["H", 0.5, 0.8333, 0.2731], ["H", 0.6667, 0.6667, 0.2731], ["H", 0.6667, 0.1667, 0.2731], ["H", 0.8333, 0.5, 0.2731], ["H", 0.0, 0.8333, 0.2731], ["H", 1.0, 0.3333, 0.2731], ["O", 0.5764, 0.2982, 0.8943], ["P", 0.0566, 0.494, 0.7685], ["P", 0.8113, 0.1489, 0.9289], ["O", 0.6781, 0.3626, 0.9581], ["Hf", 0.3403, 0.0116, 0.7015], ["Hf", 0.1734, 0.811, 0.8111], ["O", 0.1788, 0.0103, 0.9077], ["Hf", 0.3989, 0.8048, 0.7584], ["O", 0.0019, 0.5035, 0.9598], ["O", 0.0318, 0.511, 0.735], ["O", 0.7606, 0.433, 0.8527], ["Hf", 0.1806, 0.6591, 0.7023], ["O", 0.658, 0.8154, 0.9573], ["O", 0.0222, 0.0338, 0.959], ["O", 0.2244, 0.9174, 0.8484], ["O", 0.8142, 0.1987, 0.6753], ["O", 0.8018, 0.8485, 0.7767], ["O", 0.6873, 0.5754, 0.8046], ["O", 0.6518, 0.6494, 0.7291], ["O", 0.1884, 0.8237, 0.6775], ["Hf", 0.3838, 0.1108, 0.7837], ["O", 0.3319, 0.1781, 0.9587], ["O", 0.8394, 0.8613, 0.9018], ["O", 0.8864, 0.0592, 0.7147], ["O", 0.4226, 0.4708, 0.7847], ["O", 0.0979, 0.0589, 0.728], ["O", 0.3309, 0.6709, 0.6746], ["O", 0.5688, 0.4792, 0.8618], ["O", 0.2349, 0.5078, 0.8936], ["Hf", 0.7225, 0.7159, 0.9296], ["O", 0.7467, 0.5456, 0.9026], ["O", 0.647, 0.825, 0.8491], ["Hf", 0.8595, 0.5518, 0.8139], ["O", 0.0341, 0.6452, 0.8391], ["O", 0.8361, 0.6557, 0.9556], ["O", 0.0039, 0.5115, 0.678], ["O", 0.1772, 0.6411, 0.7819], ["O", 0.1691, 0.9794, 0.7876], ["Hf", 0.1748, 0.0661, 0.8566], ["O", 0.6727, 0.3459, 0.676], ["P", 0.7825, 0.6425, 0.7141], ["O", 0.7849, 0.6578, 0.6799], ["O", 0.5312, 0.6555, 0.907], ["O", 0.5673, 0.8734, 0.7334], ["O", 0.168, 0.8718, 0.9562], ["O", 0.9152, 0.7666, 0.7275], ["O", 0.1948, 0.3481, 0.9569], ["O", 0.9751, 0.7314, 0.7898], ["O", 0.3653, 0.679, 0.9557], ["O", 0.9842, 0.9654, 0.8418], ["Hf", 0.6189, 0.671, 0.7766], ["O", 0.1127, 0.4237, 0.837], ["O", 0.4048, 0.1122, 0.7407], ["Hf", 0.3439, 0.5086, 0.9298], ["O", 0.994, 0.9735, 0.6767], ["O", 0.548, 0.2824, 0.7981], ["Hf", 0.9865, 0.8963, 0.7628], ["O", 0.2592, 0.8271, 0.7311], ["Hf", 0.8693, 0.4753, 0.93], ["Hf", 0.8152, 0.3645, 0.7027], ["O", 0.1188, 0.4018, 0.7744], ["Hf", 0.6987, 0.041, 0.7054], ["O", 0.3825, 0.7734, 0.8916], ["Hf", 0.1443, 0.168, 0.9299], ["Hf", 0.495, 0.3169, 0.9362], ["O", 0.5188, 0.9906, 0.963], ["Hf", 0.8298, 0.9629, 0.8653], ["O", 0.4702, 0.7169, 0.7885], ["O", 0.7239, 0.1998, 0.7293], ["Hf", 0.4656, 0.6862, 0.8646], ["O", 0.9906, 0.4771, 0.8926], ["O", 0.3163, 0.1373, 0.6762], ["O", 0.92, 0.4501, 0.7858], ["O", 0.6996, 0.0136, 0.9127], ["O", 0.3027, 0.6919, 0.8372], ["O", 0.3903, 0.5109, 0.8399], ["O", 0.4803, 0.5274, 0.6771], ["P", 0.0273, 0.0889, 0.7005], ["O", 0.3771, 0.9272, 0.7915], ["P", 0.2141, 0.9011, 0.923], ["Hf", 0.4986, 0.8685, 0.9311], ["O", 0.9611, 0.1908, 0.9181], ["Hf", 0.1679, 0.6481, 0.8753], ["P", 0.6633, 0.4357, 0.877], ["Hf", 0.481, 0.3968, 0.8194], ["O", 0.8078, 0.1284, 0.9626], ["O", 0.7753, 0.5095, 0.7253], ["O", 0.3692, 0.9609, 0.9189], ["O", 0.1256, 0.7602, 0.906], ["O", 0.1255, 0.1926, 0.8815], ["O", 0.1033, 0.2322, 0.6841], ["Hf", 0.2746, 0.5268, 0.8078], ["O", 0.3094, 0.2025, 0.8261], ["O", 0.8662, 0.154, 0.859], ["O", 0.5156, 0.4985, 0.9561], ["O", 0.6409, 0.8472, 0.6773], ["Hf", 0.0323, 0.3177, 0.874], ["O", 0.3286, 0.6329, 0.7301], ["Hf", 0.4941, 0.6786, 0.7003], ["O", 0.3504, 0.3389, 0.9132], ["O", 0.5042, 0.0106, 0.6807], ["O", 0.7876, 0.2681, 0.92]]}, "definitions": "The barrier for holes is the channel's valence edge less the insulator's, and that for electrons is the insulator's conduction edge less the channel's. By our own rule, the glass's valence edge passes over one filled level for every 20 anions, which in oxides usually puts it 0.2 to 0.7 eV under the highest, and with nitrogen can put it further. Its conduction edge passes over up to as many empty levels that are spread over fewer than ten atoms.", "run_times": ["r²SCAN and HSE06 on the channel's crystal (4 atoms): 11 s on 16 vCPUs (Intel Xeon).", "melt, quench and vibrations of the glass with PET-MAD, 6 runs (93 atoms): 1,009 to 1,897 s each on 4 vCPUs (AMD EPYC, Intel Xeon).", "r²SCAN relaxation of the glass in the DFT code, 6 runs (93 atoms): 113 to 845 s each on 16 vCPUs (AMD EPYC).", "levels of the glass in the DFT code, once with HSE06 and twice with dielectric-dependent PBE0, 6 runs (93 atoms): 370 to 1,429 s each on 16 vCPUs (AMD EPYC, Intel Xeon).", "melt and quench of the insulator on the channel with PET-MAD, 10 runs (270 atoms): 694 to 1,457 s each on 16 vCPUs (AMD EPYC, Intel Xeon).", "r²SCAN relaxation of the stack in the DFT code, 10 runs (360 atoms): 513 to 949 s each on 16 vCPUs (Intel Xeon)."]}